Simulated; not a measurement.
{"formula": "CdZn2S3", "space_group": "Cc", "property": "electric field gradients and quadrupole couplings", "method": {"name": "r²SCAN", "program": "dft", "known_error": "In our tests on 74 crystals, 83 quadrupole couplings of various elements lay typically 10% from the measured ones, and within 25% four times in five, though small ones can be far off."}, "notes": ["The gradients are for atoms at rest. Vzz is the tensor's principal value of largest size. A coupling is the size of eQVzz/h, for the isotope's tabulated quadrupole moment Q (Stone, IAEA, INDC(NDS)-0833, 2021). A site's number counts its element's sites in the structure's order.", "The remaining notes are on the crystal's structure and ground state.", "The gap in r²SCAN is typically 20 to 30% too narrow, by our tests."], "caution": "Some of these results are doubtful; see the notes after them.", "values": {"sites": {"Cd": {"Vzz_1e21_V_per_m2": 1.41, "asymmetry": 0.51}, "Zn1": {"Vzz_1e21_V_per_m2": -0.98, "asymmetry": 0.23, "Vzz_axis": "at 46° to its shortest bond (to S)", "isotope": "67Zn", "quadrupole_coupling_size_MHz": 2.9, "highest_NQR_line_MHz": 0.86}, "Zn2": {"Vzz_1e21_V_per_m2": 0.75, "asymmetry": 0.8, "Vzz_axis": "at 52° to its shortest bond (to S)", "isotope": "67Zn", "quadrupole_coupling_size_MHz": 2.21, "highest_NQR_line_MHz": 0.604}, "S1": {"Vzz_1e21_V_per_m2": 0.78, "asymmetry": 0.91, "isotope": "33S", "quadrupole_coupling_size_MHz": 1.3, "highest_NQR_line_MHz": 0.736}, "S2": {"Vzz_1e21_V_per_m2": -1.06, "asymmetry": 0.81, "isotope": "33S", "quadrupole_coupling_size_MHz": 1.78, "highest_NQR_line_MHz": 0.984}, "S3": {"Vzz_1e21_V_per_m2": -1.11, "asymmetry": 0.53, "isotope": "33S", "quadrupole_coupling_size_MHz": 1.87, "highest_NQR_line_MHz": 0.976}}}, "structure": {"cell": {"a": 6.787, "b": 11.804, "c": 6.76, "beta": 109.08}, "sites": [["Cd", "4a", 0, 0.0869, 0], ["Zn", "4a", 0.0004, 0.417, 0.0028], ["Zn", "4a", 0.0017, 0.2547, 0.5038], ["S", "4a", 0.1053, 0.4185, 0.3696], ["S", "4a", 0.1357, 0.2625, 0.8717], ["S", "4a", 0.1386, 0.0947, 0.3946]], "relaxed_in": "r²SCAN", "starting_structure": "a calculated one from the Alexandria database"}, "ground_state": {"method": "r²SCAN", "program": "dft", "energy_above_hull_meV_per_atom": 10, "magnetic_order": "none"}, "notes_on_the_results": {"notes": ["Where the asymmetry is near 1, Vzz's sign and axis say little."]}, "run_times": {"this_property": ["r²SCAN single point with electric field gradients (12 atoms, 180 k-points): 30 s on 4 vCPUs (AMD EPYC)."]}}